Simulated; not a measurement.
{"formula": "TiCr2", "space_group": "P6_3/mmc", "property": "relaxed structure and ground state", "method": {"name": "optB88-vdW", "program": "VASP 6.6.1", "in_general": "The crystal is relaxed with density functional theory in VASP, a plane-wave PAW code, using optB88-vdW, a nonlocal van der Waals functional, with spin. DFT starts from a learned potential's guess (PET-MAD or PET-OMat) where that lies near the starting structure, and from the starting structure too where the guess goes far. A few collinear magnetic orders are tried wherever a moment survives, and the relaxation keeps the starting symmetry unless such an order lowers it. All this is at 0 K, for perfectly ordered crystals, without zero-point energy, spin–orbit coupling or a Hubbard U. VASP gives the energies, forces and stresses, and our own optimiser moves the atoms and the cell, with the stress corrected for the finite cutoff."}, "structure": {"cell": {"a": 4.866, "c": 7.793}, "sites": [["Ti", "4f", "1/3", "2/3", 0.0604], ["Cr", "2a", 0, 0, 0], ["Cr", "6h", 0.83, 0.66, 0.25]], "relaxed_in": "optB88-vdW", "starting_structure": "a measured one from the Crystallography Open Database", "before_relaxation": {"space_group": "P6_3/mmc", "cell": {"a": 4.932, "c": 8.005}, "sites": [["Ti", "4f", "1/3", "2/3", 0.0625], ["Cr", "2a", 0, 0, 0], ["Cr", "6h", 0.833, 0.666, 0.25]]}}, "values": {"volume_Å3_per_atom": 13.32, "density_g_per_cm3": 6.31, "formation_energy_eV_per_atom": -0.092, "band_gap_eV": 0.0, "magnetic_order": "none"}, "measured": ["Measured at an unlisted temperature: a = 4.932 Å and c = 8.005 Å (Dopovidi Akademii Nauk Ukrains'koi RSR, Seriya A: Fiziko-Tekhnichni ta Matematichni Nauki, page 837, 1970; COD 1525361). The relaxed volume is 5.2% smaller. In the measured cell, the relaxed fractional coordinates put every atom within 0.03 Å of its measured place."], "notes_on_the_results": {"notes": ["Relaxed TiCr₂: space group P6_3/mmc, 12 atoms in the primitive cell, 13.32 Å³ per atom, 6.31 g/cm³", "Neighbours: Ti has 12 Cr (3 at 2.78 and 9 at 2.85 Å) and 4 Ti (1 at 2.95 and 3 at 2.96 Å). Cr1 has 6 Cr at 2.42 Å and 6 Ti at 2.85 Å [icosahedron]. Cr2 has 6 Cr (2 at 2.38, 2 at 2.42 and 2 at 2.48 Å) and 6 Ti (2 at 2.78 and 4 at 2.85 Å) [icosahedron].", "Formation energy: −0.092 eV per atom, from hcp Ti (space group P6_3/mmc) and antiferromagnetic bcc Cr (space group Im-3m).", "Magnetism: no moments. No lower state came from starting with parallel or opposed spins.", "Band gap (optB88-vdW): none, so it is a metal. The density of states at the Fermi level, averaged over about 0.1 eV, is 0.61 per eV per atom."]}, "run_times": {"this_calculation": ["VASP, optB88-vdW single point, 15 runs (12 atoms): from 86 s (196 k-points, light settings) to 10 min (196 k-points, spin-polarised, light settings) on 16 vCPUs, summing to 71 min.", "VASP, optB88-vdW single point, 5 runs (24 atoms, 96 k-points, spin-polarised, light settings): 13 to 37 min each on 32 vCPUs, summing to 96 min.", "The learned potential PET-OMat, finite-difference Hessian to precondition DFT's relaxation, 2 runs (12 atoms): 8 to 9 s each on 4 vCPUs (AMD EPYC).", "VASP, optB88-vdW relaxation, 2 runs (12 atoms): 5.7 min (320 k-points, 3 steps) and 11 min (144 k-points, 4 steps) on 16 vCPUs.", "VASP, optB88-vdW single point with band energies (12 atoms, 320 k-points, bands at 88 k-points): 5.4 min on 16 vCPUs (AMD EPYC).", "Together these used 76 vCPU-hours."]}}